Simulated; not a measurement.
{"material": "amorphous In₆₄Sn₃₆ oxide", "nominal_atomic_percent": {"In": 23.88, "O": 62.69, "Sn": 13.43}, "how_its_cells_were_made": "The learned potential PET-MAD-S 1.6 cooled 6 melts of about 100 atoms (starting temperature 3600 to 4000 K) at 80 to 89 K/ps, with its pressure corrected to DFT's, to 45% of their starting temperature, and then to 300 K in a few ps. VASP, in r²SCAN+rVV10 without spin, then relaxed each glass's atoms and volume at 0 K. Springs kept the hot anions from pairing. So fast a quench leaves more disorder than a real glass has, and the composition may really crystallise or unmix.", "cells": 6, "density": {"method": "The volume that VASP's r²SCAN+rVV10 gave after the learned potential's quench.", "known_error": "It was 4% from the measured density (root mean square) in 45 oxide glasses and dense films.", "g_per_cm3": 6.73}, "thermal_conductivity": {"method": "Calculated by the harmonic theory of Allen and Feldman, in r²SCAN+rVV10 without spin, by our plane-wave PAW DFT code. That relaxed each cell's atoms again at its volume, to 0.003 eV/Å, and found its force constants by perturbation theory, at 500 eV and Γ. They were interpolated to 4×4×4 wavevectors, with the long-ranged forces of the Born charges. A mode's diffusivity sums its couplings to the others by the heat flux, and we gave that sum's delta function a Gaussian's standard deviation of 0.98 to 1.1 meV, which is four spacings of the lower half of the modes. The modes have Bose–Einstein statistics, and the structure is frozen at every temperature. Anharmonicity, the long free paths of sound waves, any electrons' heat and a film's interfaces are left out.", "known_error": "It usually reads low, and it failed its check on films. For about 55 bulk oxide glasses at room temperature, it gave a median 0.8 of the measured value, and 0.65 to 1.1 for eight in ten. About a quarter of those were measured as diffusivities, which we multiplied by our own heat capacities. For 19 oxide and nitride films the median was 0.8 too, but that range was 0.5 to 1.6, and it predicted the changes between one laboratory's films no better than assuming none. In–Zn and In–Ga–Zn oxides read 0.45 to 0.75, and no oxide of Hf or Zr could be checked. Other temperatures are nearly unchecked, and the cold values can be much lower still, as Si₃N₄'s was at 100 K.", "numerical_tests": "In tests on three to fourteen oxide cells each, other k-points, a higher cutoff or HSE06 moved the value at 300 K by under 2%. Twice the atoms moved Al₂O₃'s by 2%, and SiO₂'s by −1 ± 8%. VASP's force constants, with our own sum, agreed within 3% in two cells.", "cautions": ["Some of these results are doubtful; see the notes after them."], "at_300_k_w_per_m_k": 0.791, "its_standard_error_over_the_cells": 0.01, "by_cell_at_300_k_w_per_m_k": {"1": 0.782, "2": 0.798, "3": 0.77, "4": 0.853, "5": 0.782, "6": 0.76}, "thermal_diffusivity_at_300_k_mm2_per_s": 0.323, "by_temperature_w_per_m_k": {"100 K": 0.439, "150 K": 0.579, "200 K": 0.676, "250 K": 0.744, "300 K": 0.791, "400 K": 0.848, "500 K": 0.879, "600 K": 0.897}, "notes_on_the_results": {"cautions": ["In cell 1, the Bragg reflections are near or over our limit for a glass, so there may be some crystalline order."]}}, "minimum_thermal_conductivity": {"method": "Cahill and Pohl's formula, for comparison, with the speeds of sound from Voigt's averages of VASP's r²SCAN+rVV10 elastic constants. For those a learned potential proposed how the ions follow a strain.", "known_error": "For about 75 oxides and nitrides, the value at 300 K was a median 1.0 times the measured one, and 0.7 to 1.6 for eight in ten. Such cells' Young's moduli average about a fifth under the measured ones, so the speeds are probably a tenth low.", "longitudinal_and_transverse_speeds_km_per_s": [5.13, 2.58], "at_300_k_w_per_m_k": 0.92, "at_high_temperature_w_per_m_k": 1.0}, "thermodynamics": {"method": "Our harmonic sums over the same r²SCAN+rVV10 modes of our DFT code, at constant volume.", "known_error": "They weren't checked against measurements. They leave out anharmonicity, expansion, the glass transition and the configurational entropy.", "heat_capacity_j_per_g_k": {"100 K": 0.161, "150 K": 0.235, "200 K": 0.292, "250 K": 0.334, "300 K": 0.364, "400 K": 0.401, "500 K": 0.422, "600 K": 0.435}, "vibrational_entropy_at_300_k_j_per_k_and_mole_of_atoms": 21.4, "zero_point_energy_mev_per_atom": 63.5}, "vibrations": {"method": "Our sums over the same harmonic r²SCAN+rVV10 modes and Allen–Feldman diffusivities of our DFT code, with the cells pooled. A participation ratio is 1 where all atoms share a mode's energy equally.", "known_error": "They weren't checked against measurements. In four cells of various glasses, VASP's wavenumbers agreed within about 5 cm⁻¹ (root mean square). So small a cell describes the lowest band poorly, and overstates a localised mode's participation ratio.", "columns": ["per cent of the modes", "their mean diffusivity in mm²/s", "per cent of the conductivity at 300 K", "their mean participation ratio at Γ", "per cent of the infrared intensity at Γ, by the Born charges of every cell"], "by_wavenumber_per_cm": {"0 to 50": [1.8, 0.883, 6.2, 0.16, 0.3], "50 to 100": [8.9, 0.481, 16.8, 0.27, 1.3], "100 to 150": [11.6, 0.425, 18.9, 0.31, 2.0], "150 to 200": [10.1, 0.384, 14.5, 0.37, 4.5], "200 to 250": [8.8, 0.282, 9.0, 0.38, 6.0], "250 to 300": [7.6, 0.21, 5.5, 0.35, 8.0], "300 to 350": [6.6, 0.221, 4.7, 0.3, 10.2], "350 to 400": [5.7, 0.236, 4.1, 0.26, 12.1], "400 to 450": [6.5, 0.268, 5.0, 0.26, 16.4], "450 to 500": [6.3, 0.284, 4.7, 0.27, 12.8], "500 to 550": [6.4, 0.26, 4.0, 0.26, 8.2], "550 to 600": [6.1, 0.229, 3.1, 0.24, 6.6], "600 to 650": [5.5, 0.186, 2.0, 0.2, 5.2], "650 to 700": [4.6, 0.143, 1.2, 0.14, 3.5], "700 to 750": [2.7, 0.072, 0.3, 0.08, 2.3], "750 to 800": [0.7, 0.031, 0.0, 0.03, 0.4], "800 to 850": [0.2, 0.01, 0.0, 0.02, 0.2]}}, "dielectric_response": {"method": "Perturbation theory in r²SCAN+rVV10 by our DFT code, on a shifted 2×2×2 mesh, with the ions' part from the harmonic modes at Γ. One soft mode can dominate that part in a cell, so these are medians over every cell.", "known_error": "These weren't themselves checked against measurements. In 356 oxide cells both constants were a median 2% above those of a method in VASP, whose static constant erred by about 25% against measured oxides. That one was 1.6 to 1.8 times too high for five of nine films with much La or Zr, and only 0.4 to 0.6 of the four highest measured constants, those of Nb₂O₅, SrTa₂O₆, LaLuO₃ and a bismuth borate.", "electronic_dielectric_constant": 4.4, "static_dielectric_constant": 15.2, "mean_born_charges_e": {"In": 3.29, "O": -2.12, "Sn": 4.03}}, "run_times": ["r²SCAN+rVV10 relaxation, perturbation theory with a field and Allen–Feldman sums in our DFT code, 6 runs (99 to 102 atoms): 635 to 848 s each on 16 vCPUs (AMD EPYC)."]}